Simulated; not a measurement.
{"formula": "Y6Pt2AsSe3", "space_group": "C2/m", "property": "magnetic ground state among collinear orders", "method": {"name": "r²SCAN", "program": "dft", "known_error": "On metals with no moment on V to Ni or in an f shell in our tests, it told rightly whether a magnet has a net moment or is an antiferromagnet in 4 of 7, gave moments to 7 of 18 that have no magnetic order, and made weak magnets' moments several times too large. Its competing phases and elements may have used any of our builds. Put on one zero, their energies agreed within 0.13 meV per atom in nine of ten, but about one magnetic run in fifty ended in another state."}, "notes": ["The moments are spins alone, and a site's is that within a sphere whose radius is about 0.4 of its atom's shortest bond.", "A label such as Y1 counts that element's sites, in the structure's order.", "The values leave out spin–orbit coupling."], "caution": "Some of these results are doubtful; see the notes after them.", "structure": {"cell": {"a": 18.297, "b": 4.044, "c": 8.323, "beta": 106.49}, "sites": [["Y", "4i", 0.1657, 0, 0.5892], ["Y", "4i", 0.1669, 0, 0.1179], ["Y", "4i", 0.4895, 0, 0.7518], ["Pt", "4i", 0.3265, 0, 0.6421], ["As", "2a", 0, 0, 0], ["Se", "2c", 0, 0, 0.5], ["Se", "4i", 0.3389, 0, 0.15]], "relaxed_in": "r²SCAN", "starting_structure": "a calculated one from the Alexandria database"}, "values": {"magnetic_order": "antiferromagnetic", "kind_of_order_is_decided_in_this_method": true, "net_moment_μB_per_formula_unit": 0.0, "site_moments_μB": {"Y1": [0.03, -0.03], "Y2": [0.07, -0.07], "Y3": [0.04, -0.04], "Pt": [0.01, -0.01], "Se2": [0.01, -0.01]}, "list_of_orders": [{"order": "the ground state's order (spins opposed in none of the Y3–Y3 pairs at 4.03 Å, all at 4.30 Å and all at 5.90 Å)", "energy_meV_per_magnetic_atom": -8.8}, {"order": "spins opposed in half of the Y1–Y3 pairs at 3.96 Å, all of the Y3–Y3 pairs at 4.03 Å, none at 4.30 Å, all of the Y1–Y1 pairs at 5.82 Å and all of the Y3–Y3 pairs at 5.90 Å", "energy_meV_per_magnetic_atom": -8.2}, {"order": "spins opposed in all of the Y3–Y3 pairs at 4.03 Å, all at 4.30 Å and all at 5.90 Å", "energy_meV_per_magnetic_atom": -7.0}, {"order": "parallel spins", "energy_meV_per_magnetic_atom": 0}]}, "ground_state": {"method": "r²SCAN", "program": "dft", "energy_above_hull_meV_per_atom": 43}, "notes_on_the_results": {"notes": ["By their coarse meshes of k-points, the list's energies can be several meV off.", "Spins are parallel out to 4.28 Å, and opposed in all of the Y3–Y3 pairs at 4.32 Å and in none of the Y2–Y2 pairs at 4.54 Å. The pairs that Se bridges at over 140° are Y–Se–Y at 5.92 Å (180°), all opposed; and Y–Se–Y at 6.07 Å (170°), all parallel. Each spin is spread over several atoms or lies between them. The spin density's absolute value adds up to 1.57 μB per formula unit, and the moments within atomic spheres, without their signs, to 0.31. The state that counts as parallel spins has a net moment of 0.48 μB per formula unit. DFT often gives a metal weak moments that the real one lacks, so this one's may not be real.", "This is the lowest state found from 17 collinear starts. The list's distances and energies, per magnetic atom, are from rougher runs with fewer k-points, on the structure relaxed from parallel spins. With the two compared states relaxed and with the full k-points, this state lies 11.3 meV per magnetic atom below parallel spins. Most of the moment lies outside the spheres of the atoms that count as magnetic, so these energies aren't couplings between those atoms' spins. The list leaves out the starts that lost their opposed spins, or that were compared only on other k-points, and some higher states. The atoms that count as magnetic here are 2/3 of the Y."]}}